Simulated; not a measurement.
{"material": "amorphous La₁O₀.₉₁N₀.₃₉ on GaSb", "family": "amorphous insulators on silicon, germanium and other cubic channels", "design": {"channel": "GaSb", "host": "La", "guest": null, "share": 0.5, "nitrogen": 0.3}, "what": "one periodic stack of amorphous La₁O₀.₉₁N₀.₃₉ and GaSb(001), with two interfaces", "formula": "Ga48La61N27O63Sb40", "method": "A stack is periodic, with two abrupt interfaces on GaSb(001), and has no native oxide, interlayer, hydrogen or fixed charge. Both of the channel's faces end in Ga. The insulator has just enough extra anions to take the electrons of the faces' cut bonds. The insulator was melted and quenched between the faces by the learned potential PET-MAD, with every mass set to 25 u, under restraints that keep the channel whole, its back bonds free of anions, the anions apart and the film unpolarised. Then r²SCAN relaxed it for up to about eight steps at one k-point, with the channel's inner planes held, and lined up the two sides by the potentials at their atoms. The insulator's edges are medians over 6 cells of the glass alone, which PET-MAD quenched and r²SCAN relaxed. They are from PBE0 with 1/ε∞ of exact exchange, in one snapshot of PET-MAD's zero-point and 300 K vibrations. The channel's edges are HSE06's at r²SCAN's lattice, with the valence edge raised as spin–orbit coupling raises r²SCAN's. The code is our DFT code, but for the channel's lattice and spin–orbit shift and the glass's ε∞, which are VASP's.", "check_against_measurements": {"summary": "This method failed its check, against internal photoemission from one group on 12 channels and photoemission from seven groups on silicon. Between channels, a change in the insulator's conduction edge over the channel's valence edge was 0.68 eV off (root mean square), where 0.5 was allowed and predicting no change gives 0.70. A change of insulator was 0.69 eV off for electrons, against 0.64, and 0.87 for holes, against 0.92. Without silica, both were about twice as far off as predicting no change. Against internal photoemission, the conduction edges of insulators other than silica lay 0.5 eV too low on silicon, on average, and 0.5 eV too high on germanium. Barriers for holes were 0.7 eV too high on average, and Al₂O₃'s and HfO₂'s on silicon 0.9 to 2.3 eV too high. Nine of the alloy channels weren't compared, SiGe among them. The channel's gap, which the barrier for electrons subtracts, is unchecked, as are the density, the permittivity and the bonds.", "properties": {}}, "caveats": ["The potential feels no long-range field, and it sets where the ions near the interface end up, and so the interface's dipole. Melting eight pairs again in r²SCAN moved their mean barriers by up to 0.7 eV, and the standard errors leave that out.", "A stack has a gap if r²SCAN gives it over 0.3 eV at its one k-point. The others are averaged in, and the mean is unsound if they are the majority.", "By our own rule, a cell is partly crystallised if its cations' strongest Bragg peak is over half a perfect crystal's. Glassy ones have 0.15 to 0.4 of it, and some lie between.", "The hybrid's gaps of these glasses can miss those of real films by about 2 eV either way. Silica's is 9.9 eV against a measured 8.9 (Afanas'ev and Stesmans, 2000)."], "this_stack": {"electron_barrier_ev": 1.139, "hole_barrier_ev": 1.145, "r2scan_gap_at_one_k_point_ev": 1.006}, "mean_of_all_stacks": {"electron_barrier_ev": 1.049, "hole_barrier_ev": 1.235, "percent_with_a_gap": 80.0}, "partly_crystallised": false, "strongest_bragg_peak_of_the_cations": 0.32, "mean_atom_of_the_channel_faces": {"bonds_to_insulator_anions": 1.938, "bonds_to_insulator_cations": 0.0, "bonds_along_the_face": 0.0, "share_with_under_four_bonds": 0.062}, "largest_force_left_ev_angstrom": 0.231, "quench_ps": 14.1, "structure_from_learned_potential": {"lattice_angstrom": [[12.272, 0.0, 0.0], [0.0, 12.272, 0.0], [0.0, 0.0, 36.794]], "sites_fractional": [["Ga", 0.9619, 0.9748, 0.4172], ["Ga", 0.2671, 0.288, 0.4192], ["Ga", 0.0159, 0.5363, 0.4117], ["Ga", 0.2369, 0.7292, 0.4094], ["Ga", 0.5496, 0.0648, 0.4125], ["Ga", 0.7288, 0.236, 0.4315], ["Ga", 0.4831, 0.4567, 0.4231], ["Ga", 0.7722, 0.7903, 0.4215], ["Sb", 0.1199, 0.379, 0.3764], ["Sb", 0.3694, 0.1311, 0.3783], ["Sb", 0.1202, 0.8791, 0.3745], ["Sb", 0.3817, 0.6084, 0.3761], ["Sb", 0.6307, 0.3671, 0.3795], ["Sb", 0.8599, 0.1266, 0.3791], ["Sb", 0.6246, 0.8871, 0.3787], ["Sb", 0.8636, 0.6382, 0.3739], ["Ga", 0.9944, 0.2437, 0.3355], ["Ga", 0.2499, 0.0013, 0.3337], ["Ga", 0.999, 0.7518, 0.3327], ["Ga", 0.2483, 0.498, 0.3331], ["Ga", 0.5016, 0.251, 0.335], ["Ga", 0.7513, 0.0024, 0.3332], ["Ga", 0.4984, 0.748, 0.3351], ["Ga", 0.7457, 0.4984, 0.3346], ["Sb", 0.125, 0.125, 0.2918], ["Sb", 0.375, 0.375, 0.2918], ["Sb", 0.125, 0.625, 0.2918], ["Sb", 0.375, 0.875, 0.2918], ["Sb", 0.625, 0.125, 0.2918], ["Sb", 0.875, 0.375, 0.2918], ["Sb", 0.625, 0.625, 0.2918], ["Sb", 0.875, 0.875, 0.2918], ["Ga", 0.0, 0.0, 0.2502], ["Ga", 0.25, 0.25, 0.2502], ["Ga", 0.0, 0.5, 0.2502], ["Ga", 0.25, 0.75, 0.2502], ["Ga", 0.5, 0.0, 0.2502], ["Ga", 0.75, 0.25, 0.2502], ["Ga", 0.5, 0.5, 0.2502], ["Ga", 0.75, 0.75, 0.2502], ["Sb", 0.125, 0.375, 0.2085], ["Sb", 0.375, 0.125, 0.2085], ["Sb", 0.125, 0.875, 0.2085], ["Sb", 0.375, 0.625, 0.2085], ["Sb", 0.625, 0.375, 0.2085], ["Sb", 0.875, 0.125, 0.2085], ["Sb", 0.625, 0.875, 0.2085], ["Sb", 0.875, 0.625, 0.2085], ["Ga", 0.0, 0.25, 0.1668], ["Ga", 0.25, 0.0, 0.1668], ["Ga", 0.0, 0.75, 0.1668], ["Ga", 0.25, 0.5, 0.1668], ["Ga", 0.5, 0.25, 0.1668], ["Ga", 0.75, 0.0, 0.1668], ["Ga", 0.5, 0.75, 0.1668], ["Ga", 0.75, 0.5, 0.1668], ["Sb", 0.125, 0.125, 0.1251], ["Sb", 0.375, 0.375, 0.1251], ["Sb", 0.125, 0.625, 0.1251], ["Sb", 0.375, 0.875, 0.1251], ["Sb", 0.625, 0.125, 0.1251], ["Sb", 0.875, 0.375, 0.1251], ["Sb", 0.625, 0.625, 0.1251], ["Sb", 0.875, 0.875, 0.1251], ["Ga", 0.0056, 0.9984, 0.0811], ["Ga", 0.2531, 0.2473, 0.0844], ["Ga", 0.9993, 0.5029, 0.0834], ["Ga", 0.2523, 0.7484, 0.0806], ["Ga", 0.5051, 0.9978, 0.0828], ["Ga", 0.7537, 0.2475, 0.0808], ["Ga", 0.5085, 0.4925, 0.0825], ["Ga", 0.7509, 0.7517, 0.0855], ["Sb", 0.1412, 0.3874, 0.0439], ["Sb", 0.3774, 0.1268, 0.0413], ["Sb", 0.1299, 0.8798, 0.0338], ["Sb", 0.3983, 0.6305, 0.0415], ["Sb", 0.625, 0.3692, 0.0359], ["Sb", 0.9045, 0.1442, 0.0391], ["Sb", 0.6522, 0.8883, 0.042], ["Sb", 0.8827, 0.6446, 0.0418], ["Ga", 0.0707, 0.247, 0.9953], ["Ga", 0.2468, 0.0332, 0.9915], ["Ga", 0.9666, 0.7934, 0.991], ["Ga", 0.2874, 0.4863, 0.0006], ["Ga", 0.4487, 0.2745, 0.9923], ["Ga", 0.7944, 0.0098, 0.9976], ["Ga", 0.5568, 0.7393, 0.0005], ["Ga", 0.7451, 0.53, 0.0032], ["La", 0.0489, 0.0324, 0.9311], ["O", 0.6029, 0.9818, 0.8987], ["O", 0.3411, 0.3161, 0.6557], ["La", 0.896, 0.8242, 0.7103], ["La", 0.126, 0.5182, 0.727], ["O", 0.2973, 0.2529, 0.5401], ["La", 0.3498, 0.2464, 0.8336], ["La", 0.5485, 0.9853, 0.8351], ["N", 0.9949, 0.3714, 0.8296], ["La", 0.7546, 0.0169, 0.5919], ["O", 0.0267, 0.0412, 0.4564], ["La", 0.4285, 0.2617, 0.5841], ["N", 0.6787, 0.1243, 0.8228], ["N", 0.9351, 0.9835, 0.5854], ["La", 0.5834, 0.2038, 0.8936], ["La", 0.2069, 0.6906, 0.5629], ["O", 0.8943, 0.8572, 0.4415], ["N", 0.9932, 0.6504, 0.8279], ["La", 0.0293, 0.702, 0.4765], ["O", 0.636, 0.6186, 0.9824], ["O", 0.0874, 0.7138, 0.7218], ["O", 0.9141, 0.8499, 0.7804], ["N", 0.7246, 0.0738, 0.9583], ["La", 0.5339, 0.0106, 0.9629], ["N", 0.1203, 0.5977, 0.5189], ["La", 0.9568, 0.5292, 0.5459], ["N", 0.3567, 0.3851, 0.9695], ["N", 0.1592, 0.1477, 0.9718], ["La", 0.2786, 0.7524, 0.7058], ["La", 0.7563, 0.4487, 0.7222], ["La", 0.5927, 0.2267, 0.7734], ["N", 0.0467, 0.1264, 0.5268], ["N", 0.813, 0.2767, 0.4711], ["N", 0.3064, 0.9762, 0.9474], ["La", 0.2235, 0.1671, 0.6613], ["La", 0.3976, 0.4674, 0.7547], ["O", 0.2134, 0.2206, 0.4602], ["La", 0.9632, 0.5523, 0.6407], ["La", 0.5163, 0.2706, 0.6772], ["N", 0.975, 0.9046, 0.881], ["O", 0.2121, 0.8927, 0.5931], ["La", 0.0507, 0.3039, 0.8884], ["La", 0.701, 0.1641, 0.5111], ["La", 0.7033, 0.7105, 0.6447], ["La", 0.9797, 0.2314, 0.5741], ["La", 0.6941, 0.7869, 0.5292], ["La", 0.2784, 0.5188, 0.9095], ["O", 0.7797, 0.4987, 0.662], ["N", 0.2797, 0.516, 0.5766], ["N", 0.6872, 0.8086, 0.697], ["O", 0.3271, 0.73, 0.6466], ["O", 0.2213, 0.6276, 0.7802], ["O", 0.9167, 0.1509, 0.9069], ["La", 0.0454, 0.2682, 0.7671], ["O", 0.2047, 0.5772, 0.9698], ["O", 0.7507, 0.3462, 0.7852], ["La", 0.5344, 0.479, 0.9496], ["O", 0.2319, 0.3443, 0.8786], ["La", 0.7806, 0.5314, 0.8988], ["La", 0.0531, 0.7283, 0.8905], ["O", 0.5267, 0.2153, 0.5339], ["La", 0.018, 0.2351, 0.4751], ["La", 0.2997, 0.5101, 0.6402], ["La", 0.064, 0.0113, 0.8363], ["O", 0.4136, 0.8262, 0.7512], ["O", 0.4936, 0.6045, 0.786], ["O", 0.4145, 0.6172, 0.9372], ["La", 0.1621, 0.4912, 0.8252], ["O", 0.989, 0.7036, 0.9514], ["La", 0.2091, 0.0727, 0.5588], ["N", 0.2111, 0.3858, 0.7738], ["O", 0.0449, 0.3615, 0.5276], ["O", 0.6713, 0.835, 0.6013], ["O", 0.7863, 0.2099, 0.5689], ["La", 0.5459, 0.4891, 0.8411], ["La", 0.8126, 0.7577, 0.8322], ["La", 0.9376, 0.1089, 0.6768], ["O", 0.4459, 0.829, 0.8582], ["O", 0.9181, 0.4167, 0.5987], ["N", 0.9514, 0.1303, 0.8032], ["O", 0.2053, 0.8666, 0.8242], ["O", 0.1279, 0.5011, 0.6642], ["N", 0.6002, 0.1514, 0.4487], ["La", 0.4026, 0.1951, 0.4873], ["N", 0.4917, 0.2027, 0.9492], ["La", 0.3091, 0.7647, 0.9642], ["La", 0.7543, 0.5389, 0.4688], ["N", 0.8142, 0.6279, 0.5186], ["La", 0.3033, 0.2037, 0.926], ["La", 0.3833, 0.0128, 0.7416], ["N", 0.7519, 0.1566, 0.6514], ["La", 0.7481, 0.3261, 0.6184], ["O", 0.0778, 0.5127, 0.9058], ["N", 0.6007, 0.5556, 0.8982], ["O", 0.8162, 0.4751, 0.9621], ["La", 0.9463, 0.9669, 0.5179], ["La", 0.8124, 0.0128, 0.7817], ["La", 0.6655, 0.0104, 0.6875], ["O", 0.9425, 0.5331, 0.4557], ["O", 0.2319, 0.759, 0.9064], ["O", 0.7474, 0.7694, 0.8914], ["O", 0.0013, 0.9347, 0.6734], ["N", 0.1577, 0.1023, 0.8838], ["O", 0.039, 0.661, 0.5932], ["O", 0.8856, 0.7319, 0.652], ["O", 0.4341, 0.1002, 0.7946], ["O", 0.5644, 0.3822, 0.7234], ["O", 0.469, 0.3407, 0.8747], ["La", 0.6119, 0.7385, 0.7532], ["La", 0.0218, 0.5192, 0.9666], ["O", 0.1071, 0.165, 0.6168], ["O", 0.3163, 0.5654, 0.7069], ["La", 0.4908, 0.723, 0.4591], ["O", 0.5188, 0.7587, 0.514], ["O", 0.3412, 0.5625, 0.8492], ["O", 0.1078, 0.8575, 0.5058], ["O", 0.7538, 0.6081, 0.7509], ["O", 0.305, 0.9571, 0.6829], ["N", 0.7448, 0.3325, 0.8962], ["La", 0.8249, 0.2469, 0.839], ["N", 0.7511, 0.9774, 0.5284], ["La", 0.3591, 0.7229, 0.8134], ["La", 0.2973, 0.9407, 0.8841], ["O", 0.0036, 0.3244, 0.9562], ["O", 0.0892, 0.1914, 0.7071], ["La", 0.2229, 0.4296, 0.523], ["O", 0.9556, 0.4333, 0.7414], ["O", 0.1238, 0.6392, 0.4259], ["O", 0.3508, 0.0985, 0.6098], ["O", 0.4714, 0.3487, 0.7988], ["O", 0.5491, 0.5386, 0.4583], ["O", 0.5633, 0.3405, 0.6207], ["O", 0.4098, 0.1091, 0.8736], ["O", 0.3766, 0.3675, 0.4442], ["N", 0.5235, 0.1138, 0.7171], ["O", 0.3019, 0.7989, 0.4486], ["La", 0.0224, 0.8539, 0.6176], ["La", 0.8143, 0.2593, 0.9499], ["La", 0.8773, 0.5034, 0.7996], ["La", 0.5546, 0.7457, 0.9056], ["La", 0.0827, 0.764, 0.7864], ["O", 0.6701, 0.8578, 0.7998], ["O", 0.893, 0.9128, 0.9713], ["O", 0.6926, 0.7294, 0.4588], ["N", 0.8252, 0.0172, 0.719], ["La", 0.7932, 0.9536, 0.9101], ["N", 0.4967, 0.8183, 0.9625], ["La", 0.2074, 0.9616, 0.4654], ["O", 0.7428, 0.5766, 0.8365], ["O", 0.3168, 0.0372, 0.5067], ["La", 0.363, 0.9071, 0.6263]]}, "structure_after_r2scan": {"lattice_angstrom": [[12.272, 0.0, 0.0], [0.0, 12.272, 0.0], [0.0, 0.0, 36.794]], "sites_fractional": [["Ga", 0.9543, 0.9735, 0.4133], ["Ga", 0.2638, 0.281, 0.4172], ["Ga", 0.0063, 0.5422, 0.4177], ["Ga", 0.2344, 0.7265, 0.4048], ["Ga", 0.5425, 0.0613, 0.4121], ["Ga", 0.7259, 0.2241, 0.4319], ["Ga", 0.4749, 0.4569, 0.4232], ["Ga", 0.7624, 0.792, 0.4232], ["Sb", 0.1116, 0.3821, 0.3788], ["Sb", 0.3686, 0.132, 0.3755], ["Sb", 0.1141, 0.8756, 0.3716], ["Sb", 0.3829, 0.6078, 0.3742], ["Sb", 0.6275, 0.3652, 0.3813], ["Sb", 0.8542, 0.1258, 0.3768], ["Sb", 0.6223, 0.8872, 0.3777], ["Sb", 0.8569, 0.6364, 0.3765], ["Ga", 0.9947, 0.2447, 0.336], ["Ga", 0.2486, 0.0001, 0.3331], ["Ga", 0.9918, 0.7441, 0.3326], ["Ga", 0.2439, 0.4952, 0.3338], ["Ga", 0.5043, 0.2527, 0.3345], ["Ga", 0.7485, 0.0004, 0.3321], ["Ga", 0.4998, 0.7489, 0.3347], ["Ga", 0.7427, 0.4957, 0.3357], ["Sb", 0.125, 0.125, 0.2918], ["Sb", 0.375, 0.375, 0.2918], ["Sb", 0.125, 0.625, 0.2918], ["Sb", 0.375, 0.875, 0.2918], ["Sb", 0.625, 0.125, 0.2918], ["Sb", 0.875, 0.375, 0.2918], ["Sb", 0.625, 0.625, 0.2918], ["Sb", 0.875, 0.875, 0.2918], ["Ga", 0.0, 0.0, 0.2502], ["Ga", 0.25, 0.25, 0.2502], ["Ga", 0.0, 0.5, 0.2502], ["Ga", 0.25, 0.75, 0.2502], ["Ga", 0.5, 0.0, 0.2502], ["Ga", 0.75, 0.25, 0.2502], ["Ga", 0.5, 0.5, 0.2502], ["Ga", 0.75, 0.75, 0.2502], ["Sb", 0.125, 0.375, 0.2085], ["Sb", 0.375, 0.125, 0.2085], ["Sb", 0.125, 0.875, 0.2085], ["Sb", 0.375, 0.625, 0.2085], ["Sb", 0.625, 0.375, 0.2085], ["Sb", 0.875, 0.125, 0.2085], ["Sb", 0.625, 0.875, 0.2085], ["Sb", 0.875, 0.625, 0.2085], ["Ga", 0.0, 0.25, 0.1668], ["Ga", 0.25, 0.0, 0.1668], ["Ga", 0.0, 0.75, 0.1668], ["Ga", 0.25, 0.5, 0.1668], ["Ga", 0.5, 0.25, 0.1668], ["Ga", 0.75, 0.0, 0.1668], ["Ga", 0.5, 0.75, 0.1668], ["Ga", 0.75, 0.5, 0.1668], ["Sb", 0.125, 0.125, 0.1251], ["Sb", 0.375, 0.375, 0.1251], ["Sb", 0.125, 0.625, 0.1251], ["Sb", 0.375, 0.875, 0.1251], ["Sb", 0.625, 0.125, 0.1251], ["Sb", 0.875, 0.375, 0.1251], ["Sb", 0.625, 0.625, 0.1251], ["Sb", 0.875, 0.875, 0.1251], ["Ga", 0.0061, 0.9962, 0.0814], ["Ga", 0.2525, 0.2468, 0.0849], ["Ga", 0.9998, 0.5015, 0.0832], ["Ga", 0.2519, 0.7474, 0.0806], ["Ga", 0.5055, 0.996, 0.0824], ["Ga", 0.7529, 0.2471, 0.081], ["Ga", 0.5077, 0.4925, 0.0834], ["Ga", 0.7519, 0.7505, 0.0855], ["Sb", 0.1367, 0.3806, 0.0439], ["Sb", 0.3723, 0.122, 0.0425], ["Sb", 0.124, 0.8712, 0.0344], ["Sb", 0.3927, 0.6239, 0.0421], ["Sb", 0.618, 0.3641, 0.0375], ["Sb", 0.8973, 0.1356, 0.0399], ["Sb", 0.6454, 0.8774, 0.0413], ["Sb", 0.8752, 0.6346, 0.0414], ["Ga", 0.0583, 0.2371, 0.9973], ["Ga", 0.2411, 0.0235, 0.9938], ["Ga", 0.9599, 0.778, 0.9909], ["Ga", 0.2826, 0.4802, 0.0009], ["Ga", 0.4479, 0.2685, 0.9946], ["Ga", 0.7864, 0.0004, 0.9982], ["Ga", 0.5506, 0.7236, 0.9992], ["Ga", 0.7348, 0.5192, 0.0031], ["La", 0.0367, 0.0302, 0.9341], ["O", 0.5957, 0.962, 0.8991], ["O", 0.3312, 0.2773, 0.6549], ["La", 0.8917, 0.8197, 0.7062], ["La", 0.1128, 0.5057, 0.7268], ["O", 0.2848, 0.233, 0.5367], ["La", 0.3439, 0.2392, 0.8359], ["La", 0.5433, 0.973, 0.835], ["N", 0.9821, 0.3554, 0.829], ["La", 0.7665, 0.9978, 0.5895], ["O", 0.023, 0.0472, 0.4499], ["La", 0.4015, 0.255, 0.5848], ["N", 0.6717, 0.1085, 0.8207], ["N", 0.9314, 0.9336, 0.5746], ["La", 0.5763, 0.1927, 0.8953], ["La", 0.2266, 0.6556, 0.5758], ["O", 0.8822, 0.8667, 0.4405], ["N", 0.9938, 0.6377, 0.8231], ["La", 0.0958, 0.7121, 0.4786], ["O", 0.6275, 0.6031, 0.9799], ["O", 0.0831, 0.7055, 0.7178], ["O", 0.9051, 0.8358, 0.7763], ["N", 0.7192, 0.0644, 0.9585], ["La", 0.5251, 0.9989, 0.9632], ["N", 0.1522, 0.598, 0.5219], ["La", 0.9589, 0.5337, 0.5408], ["N", 0.3516, 0.3745, 0.9716], ["N", 0.1478, 0.1353, 0.9747], ["La", 0.2737, 0.7359, 0.7025], ["La", 0.7436, 0.4317, 0.7173], ["La", 0.581, 0.2117, 0.7739], ["N", 0.0344, 0.1231, 0.5249], ["N", 0.815, 0.2589, 0.4708], ["N", 0.3107, 0.9775, 0.9504], ["La", 0.2076, 0.1331, 0.6605], ["La", 0.3852, 0.4561, 0.7565], ["O", 0.2134, 0.1986, 0.4552], ["La", 0.9565, 0.5355, 0.6389], ["La", 0.5223, 0.2493, 0.6765], ["N", 0.9445, 0.8759, 0.8734], ["O", 0.2118, 0.8661, 0.5883], ["La", 0.0405, 0.2945, 0.8878], ["La", 0.6944, 0.163, 0.5142], ["La", 0.6971, 0.6952, 0.6439], ["La", 0.9839, 0.2376, 0.5729], ["La", 0.6793, 0.7797, 0.534], ["La", 0.2682, 0.5016, 0.9102], ["O", 0.766, 0.4908, 0.6587], ["N", 0.2835, 0.4647, 0.5807], ["N", 0.6782, 0.7942, 0.6958], ["O", 0.3131, 0.7125, 0.6421], ["O", 0.216, 0.6192, 0.7771], ["O", 0.9093, 0.1417, 0.9053], ["La", 0.0381, 0.2511, 0.767], ["O", 0.1966, 0.5684, 0.9701], ["O", 0.7174, 0.3503, 0.7985], ["La", 0.5269, 0.4575, 0.9428], ["O", 0.2249, 0.3265, 0.882], ["La", 0.7725, 0.5424, 0.902], ["La", 0.0523, 0.7159, 0.888], ["O", 0.5194, 0.2182, 0.535], ["La", 0.0139, 0.2343, 0.4744], ["La", 0.2923, 0.4637, 0.6453], ["La", 0.0478, 0.9983, 0.8379], ["O", 0.4073, 0.8088, 0.7499], ["O", 0.4868, 0.588, 0.7905], ["O", 0.4053, 0.6066, 0.9354], ["La", 0.1416, 0.4871, 0.8234], ["O", 0.979, 0.6935, 0.9498], ["La", 0.2005, 0.0356, 0.549], ["N", 0.2005, 0.3765, 0.7721], ["O", 0.0458, 0.3653, 0.5247], ["O", 0.6643, 0.8257, 0.5999], ["O", 0.7918, 0.1968, 0.5709], ["La", 0.5782, 0.4609, 0.8362], ["La", 0.8168, 0.7542, 0.8329], ["La", 0.9254, 0.1127, 0.6771], ["O", 0.4329, 0.8209, 0.8574], ["O", 0.9096, 0.4187, 0.5926], ["N", 0.9401, 0.114, 0.8015], ["O", 0.1876, 0.8542, 0.8267], ["O", 0.1153, 0.4704, 0.6655], ["N", 0.5947, 0.1461, 0.4485], ["La", 0.4038, 0.1899, 0.487], ["N", 0.492, 0.2001, 0.9511], ["La", 0.303, 0.7559, 0.965], ["La", 0.7475, 0.5495, 0.4713], ["N", 0.7841, 0.6111, 0.5248], ["La", 0.2963, 0.193, 0.9303], ["La", 0.382, 0.996, 0.741], ["N", 0.7177, 0.1927, 0.6591], ["La", 0.7268, 0.3291, 0.6139], ["O", 0.0659, 0.5011, 0.9055], ["N", 0.5937, 0.5482, 0.8944], ["O", 0.8105, 0.4629, 0.9635], ["La", 0.9333, 0.9649, 0.5104], ["La", 0.8013, 0.9989, 0.7792], ["La", 0.6586, 0.9968, 0.6844], ["O", 0.9506, 0.555, 0.4645], ["O", 0.2117, 0.7766, 0.9115], ["O", 0.7371, 0.7479, 0.8949], ["O", 0.9787, 0.9354, 0.6659], ["N", 0.1468, 0.0837, 0.8867], ["O", 0.0424, 0.6384, 0.5936], ["O", 0.8808, 0.7162, 0.6498], ["O", 0.4263, 0.0897, 0.7953], ["O", 0.5552, 0.3664, 0.7236], ["O", 0.4677, 0.3365, 0.8765], ["La", 0.6084, 0.7244, 0.7536], ["La", 0.0135, 0.5084, 0.9662], ["O", 0.064, 0.1559, 0.6246], ["O", 0.3058, 0.5461, 0.7055], ["La", 0.4737, 0.7188, 0.4636], ["O", 0.5022, 0.7482, 0.5184], ["O", 0.2843, 0.5761, 0.8533], ["O", 0.117, 0.8913, 0.5016], ["O", 0.7381, 0.5838, 0.7497], ["O", 0.2982, 0.9423, 0.6804], ["N", 0.7316, 0.3247, 0.897], ["La", 0.8147, 0.2299, 0.841], ["N", 0.736, 0.9781, 0.5297], ["La", 0.3496, 0.7104, 0.8135], ["La", 0.2913, 0.9372, 0.8855], ["O", 0.9967, 0.3112, 0.9568], ["O", 0.0796, 0.1649, 0.7089], ["La", 0.2278, 0.4172, 0.5217], ["O", 0.9368, 0.4096, 0.7398], ["O", 0.1302, 0.6286, 0.4222], ["O", 0.3223, 0.0759, 0.6049], ["O", 0.4603, 0.3358, 0.7992], ["O", 0.5345, 0.5398, 0.4592], ["O", 0.5415, 0.3368, 0.6203], ["O", 0.4036, 0.1041, 0.8761], ["O", 0.3697, 0.363, 0.4428], ["N", 0.5261, 0.0882, 0.719], ["O", 0.278, 0.7863, 0.4491], ["La", 0.021, 0.8347, 0.6143], ["La", 0.804, 0.2513, 0.9493], ["La", 0.8656, 0.4889, 0.7982], ["La", 0.541, 0.7326, 0.9039], ["La", 0.0778, 0.7572, 0.7833], ["O", 0.6643, 0.8441, 0.8011], ["O", 0.8855, 0.8992, 0.9733], ["O", 0.6805, 0.7341, 0.4605], ["N", 0.8138, 0.0058, 0.7163], ["La", 0.7826, 0.9281, 0.9124], ["N", 0.4905, 0.8076, 0.9624], ["La", 0.2041, 0.9834, 0.455], ["O", 0.7502, 0.5728, 0.8381], ["O", 0.3211, 0.0271, 0.4992], ["La", 0.3584, 0.8944, 0.623]]}, "definitions": "The barrier for holes is the channel's valence edge less the insulator's, and that for electrons is the insulator's conduction edge less the channel's. By our own rule, the glass's valence edge passes over one filled level for every 20 anions, which in oxides usually puts it 0.2 to 0.7 eV under the highest, and with nitrogen can put it further. Its conduction edge passes over up to as many empty levels that are spread over fewer than ten atoms.", "run_times": ["r²SCAN and HSE06 on the channel's crystal in our DFT code (8 atoms): 64 s on 16 vCPUs (AMD EPYC).", "melt, quench and vibrations of the glass with PET-MAD, 6 runs (92 atoms): 809 to 1,671 s each on 4 vCPUs (AMD EPYC, Intel Xeon).", "r²SCAN relaxation of the glass in our DFT code, 6 runs (92 atoms): 412 to 1,314 s each on 16 vCPUs (AMD EPYC).", "levels of the glass in our DFT code, once with HSE06 and twice with dielectric-dependent PBE0, 6 runs (92 atoms): 327 to 481 s each on 16 vCPUs (AMD EPYC).", "melt and quench of the insulator on the channel with PET-MAD, 10 runs (239 atoms): 1,060 to 2,718 s each on 16 vCPUs (AMD EPYC).", "r²SCAN relaxation of the stack in our DFT code, 10 runs (239 atoms): 495 to 1,188 s each on 16 vCPUs (AMD EPYC, Intel Xeon)."]}